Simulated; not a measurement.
{"formula": "Ho7Co6Sn23", "space_group": "P-3m1", "property": "plasma frequency and Fermi velocity", "method": {"name": "r²SCAN", "program": "Our DFT code and BoltzTraP2 26.3.1", "known_error": "In our tests on 28 metals, its plasma frequencies missed the measured ones by 13% in the median and were mostly too high, most of all in the magnets Fe and FeSn, at 1.7 and 2.6 times the measured."}, "notes": ["BoltzTraP2 interpolated the bands from 606 irreducible k-points. The sums over the Fermi surface are at 300 K, without spin–orbit coupling. The plasma frequency is Drude's, unscreened. All electrons are taken to have one mean free path λ, which isn't calculated. Correlations that make electrons heavier are left out.", "The remaining notes are on the crystal's structure and ground state.", "Ho is calculated as trivalent, with its 4f electrons held in the core, so their moment and levels are left out. Its PAW file is pslibrary's, regenerated with an added f projector that was set by agreement with VASP.", "r²SCAN puts the magnetic metals Cr, Fe and Co too low in energy beside many of their compounds, so one that has been made can seem unstable, most of all where that element is among its competing phases. r²SCAN puts grey tin, the reference for Sn, about 0.1 eV per atom too far below white tin, the metal (against the real difference in Mehl et al., arXiv:2010.07168). So a metal's formation energy can be about 0.1 eV too high for each Sn atom, as our fit to measured intermetallics also finds, with a wide scatter. That changes its energy above the hull only where elemental Sn is a competing phase.", "The ground state's values with spin–orbit coupling are our DFT code's without it, plus the changes that VASP finds in r²SCAN, since our DFT code can't add it with our PAW files that hold 4f electrons in the core."], "values": {"plasma_frequency_eV": 1.89, "rms_fermi_velocity_1e5_m_per_s": 3.4, "resistivity_times_mean_free_path_1e-16_ohm_m2": 52.8, "lowest_plasma_frequency_eV": 1.7, "highest_plasma_frequency_eV": 2.22, "resistivity_times_mean_free_path_along_best_axis_1e-16_ohm_m2": 42.3, "resistivity_times_mean_free_path_along_worst_axis_1e-16_ohm_m2": 60.3}, "structure": {"cell": {"a": 9.644, "c": 9.82}, "sites": [["Ho", "1a", 0, 0, 0], ["Ho", "6i", 0.4786, 0.5214, 0.3067], ["Co", "6i", 0.1675, 0.8325, 0.8029], ["Sn", "1b", 0, 0, 0.5], ["Sn", "2d", "1/3", "2/3", 0.1157], ["Sn", "2d", "1/3", "2/3", 0.8207], ["Sn", "6g", 0.3469, 0, 0], ["Sn", "6i", 0.1171, 0.8829, 0.2757], ["Sn", "6i", 0.2193, 0.7807, 0.5486]], "relaxed_in": "r²SCAN", "starting_structure": "a measured one from the Crystallography Open Database"}, "ground_state": {"method": "r²SCAN", "program": "our DFT code", "energy_above_hull_meV_per_atom": 8, "magnetic_order_without_4f_moments": "none"}, "notes_on_the_results": {"notes": ["The plasma frequency is 1.70 eV in the ab plane and 2.22 along c, with a root mean square of 1.89. On their own k-mesh, these sums have 0.26 states per eV and atom at the Fermi level.", "The resistivity times λ is 60.3 × 10⁻¹⁶ Ω m² in the ab plane and 42.3 along c, with a harmonic mean of 52.8."]}, "run_times": {"this_property": ["Our DFT code, r²SCAN single point with band energies, 9 runs (36 atoms, 4×4×4 k-mesh): from 20 s (bands at 19 k-points) to 8.2 min (bands at 320 k-points) on 16 vCPUs, summing to 30 min.", "BoltzTraP2, band interpolation and Boltzmann transport, 5 runs (36 atoms, 10 bands): from 2 s (100 irreducible k-points) to 4 s (606 irreducible k-points) on 4 vCPUs (AMD EPYC), summing to 15 s.", "Together these used 8.1 vCPU-hours."]}}